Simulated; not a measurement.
{"formula": "Ag5AuSe4", "space_group": "C2/m", "property": "Bader charges", "method": {"name": "r²SCAN, with Bader's analysis of the density", "program": "our DFT code", "known_error": "In our tests on over 100 crystals, our DFT code's and VASP's mean charges of an element differed by 0.01 e in the median, and by about 0.3 e at most, in perchlorates, where our DFT code's match a calculation with all the electrons."}, "notes": ["Sites are numbered by element in the order of the structure's list, and are given only where an element's atoms differ by 0.05 e or more.", "A Bader charge is not an oxidation state: in a salt it's usually smaller, and in an alloy it also counts how the atoms share the space.", "Our own script averages the atoms' charges, and gives any maximum of the density on a bond between two like atoms of a non-metal or metalloid to those atoms.", "Electrons between the atoms, as in an electride, count as an atom's unless the density has a maximum there.", "The values leave out spin–orbit coupling.", "The remaining notes are on the crystal's structure and ground state.", "r²SCAN puts Cu's and Ag's filled d levels too high, so such a compound's gap is typically 0.6 to 1.1 eV too narrow, and can close."], "structure": {"cell": {"a": 17.826, "b": 3.956, "c": 6.37, "beta": 107.3}, "sites": [["Ag", "2a", 0, 0, 0], ["Ag", "4i", 0.2908, 0, 0.9163], ["Ag", "4i", 0.3095, 0, 0.3834], ["Au", "2c", 0, 0, 0.5], ["Se", "4i", 0.1523, 0, 0.275], ["Se", "4i", 0.4375, 0, 0.2563]], "relaxed_in": "r²SCAN", "starting_structure": "a calculated one from the Alexandria database"}, "values": {"mean_charges_e": {"Ag": 0.31, "Au": 0.14, "Se": -0.43}, "charges_of_unlike_sites_e": {"Ag1": 0.42, "Ag2": 0.25, "Ag3": 0.32, "Se1": -0.58, "Se2": -0.27}, "mean_basin_volumes_Å3": {"Ag": 19.1, "Au": 21.3, "Se": 24.4}}, "ground_state": {"method": "r²SCAN", "program": "our DFT code", "energy_above_hull_meV_per_atom": 69, "magnetic_order": "none"}, "run_times": {"this_property": ["Our DFT code, r²SCAN single point with Bader charges (10 atoms, 441 k-points): 18 s on 16 vCPUs (Intel Xeon)."]}}